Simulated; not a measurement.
{"formula": "K2WO4", "space_group": "C2/m", "property": "band gap", "method": {"name": "HSE06, without phonons or spin–orbit coupling, but for the values that name the coupling", "program": "dft"}, "notes": ["The change that spin–orbit coupling makes to the gap is from HSE06 made self-consistent with it.", "Coordinates of k are in the reciprocal axes of the conventional cell."], "structure": {"cell": {"a": 12.377, "b": 6.088, "c": 7.536, "beta": 115.78}, "sites": [["K", "4i", 0.0084, 0, 0.2337], ["K", "4i", 0.3448, 0, 0.2528], ["W", "4i", 0.3244, 0, 0.774], ["O", "4i", 0.1674, 0, 0.6158], ["O", "4i", 0.4125, 0, 0.6394], ["O", "8j", 0.1424, 0.2615, 0.0749]], "relaxed_in": "r²SCAN", "starting_structure": "a measured one from the Crystallography Open Database"}, "values": {"band_gap_eV": 6.2, "gap_type": "indirect", "valence_top_at": "zone-boundary point k = (1, 0, −0.5)", "conduction_bottom_at": "Γ", "least_direct_gap_eV": 6.4, "least_direct_gap_at": "Γ", "band_gap_with_spin_orbit_eV": 6.2, "least_direct_gap_with_spin_orbit_eV": 6.4}, "ground_state": {"method": "r²SCAN", "program": "dft", "energy_above_hull_meV_per_atom": 0, "band_gap_eV": 5.24, "band_gap_with_spin_orbit_eV": 5.24, "magnetic_order": "none"}, "notes_on_the_results": {"on_the_method": {"known_error": "In our tests on 35 oxides of early transition metals to which it gave over 4 eV, HSE06's gap was always wider than the measured one, mostly an edge of absorption, by 1.0 eV on average."}}, "run_times": {"this_property": ["HSE06 single point with band energies, 2 runs (14 atoms): 10 s (16 k-points, bands at 1 k-point) and 19 s (3×3×3 k-mesh, bands at 7 k-points) on 16 vCPUs (AMD EPYC).", "HSE06+SOC single point with band energies (14 atoms, 16 k-points, bands at 1 k-point): 67 s on 16 vCPUs (AMD EPYC).", "Together these used 26 vCPU-minutes."]}}